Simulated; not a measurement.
{"formula": "C18H24CuN2O12", "space_group": "P-1", "property": "refractive index and optical absorption", "method": {"name": "r²SCAN+rVV10 by independent particles, moved to HSE06's gap, without excitons, local fields, phonons or spin–orbit coupling", "program": "dft", "known_error": "We have no test on magnets, and in our tests on 54 other crystals with direct gaps over 1.2 eV, it missed the refractive index measured below the gap by 3% on average."}, "notes": ["The onsets share the error of HSE06's gap. In our tests on nine magnetic oxides of copper, HSE06's gap was always wider than the measured one, by 1.4 eV on average.", "Coordinates of k are in the reciprocal axes of the conventional cell.", "The remaining notes are on the crystal's structure and ground state.", "r²SCAN binds monovalent Cu in oxides too weakly against divalent Cu and the metal, by about 0.1 eV for each Cu atom in our test against measurement. So it makes Cu₂O unstable against CuO and Cu, though the real one is stable.", "Without a U, the gap in r²SCAN+rVV10 of a compound with moments on an open d shell can be several times too narrow.", "r²SCAN+rVV10 can choose the wrong magnetic order, or give one to a crystal that really has none."], "caution": "Some of these results are doubtful; see the notes after them.", "values": {"refractive_index_at_long_wavelengths": 1.73, "electronic_permittivity": 2.98, "refractive_index_at_589_nm": 1.78, "refractive_index_at_589_nm_by_polarisation": {"at 48° from b": 1.51, "at 16° from c": 1.76, "at 40° from a": 2.02}, "birefringence_at_long_wavelengths": 0.439, "birefringence_at_589_nm": 0.511, "abbe_number": 19, "onset_of_direct_absorption_at_1_per_μm_eV": 3.71, "onset_above_band_gap_eV": 0.62, "onset_of_direct_absorption_at_10_per_μm_eV": 4.04, "direct_absorption_at_589_nm_per_μm": 0, "efficiency_of_an_ideal_solar_cell_0.5_μm_thick_by_direct_absorption_percent": 0.7}, "structure": {"cell": {"a": 4.758, "b": 9.347, "c": 11.648, "alpha": 75.83, "beta": 83.51, "gamma": 82.66}, "sites": [["N", "2i", 0.3346, 0.1599, 0.5937], ["H", "2i", 0.0549, 0.4651, 0.8541], ["H", "2i", -0.0008, 0.517, 0.6284], ["H", "2i", 0.1013, 0.2793, 0.1453], ["H", "2i", 0.1477, 0.6629, 0.108], ["H", "2i", 0.1762, 0.0846, 0.6239], ["H", "2i", 0.2849, 0.6337, 0.3012], ["H", "2i", 0.3065, 0.6836, 0.6593], ["H", "2i", 0.3328, 0.6299, 0.9104], ["H", "2i", 0.3251, 0.1373, 0.4227], ["H", "2i", 0.3487, 0.1885, 0.7634], ["H", "2i", 0.4065, 0.2004, 0.2174], ["H", "2i", 0.5372, 0.5148, 0.8554], ["Cu", "1a", 0, 0, 0], ["C", "2i", 0.0576, 0.5367, 0.5332], ["C", "2i", 0.0964, 0.0522, 0.2245], ["C", "2i", 0.2642, 0.643, 0.4868], ["C", "2i", 0.2587, 0.1813, 0.1591], ["C", "2i", 0.3644, 0.6799, 0.3663], ["C", "2i", 0.3738, 0.7105, 0.565], ["C", "2i", 0.4141, 0.1765, 0.0391], ["C", "2i", 0.4248, 0.1915, 0.4777], ["C", "2i", 0.4342, 0.2214, 0.6716], ["O", "2i", -0.0096, 0.033, 0.8302], ["O", "2i", 0.0492, 0.0352, 0.3351], ["O", "2i", 0.1153, 0.5704, 0.1658], ["O", "2i", 0.2976, 0.1314, 0.9638], ["O", "2i", 0.3378, 0.5576, 0.8617], ["O", "2i", 0.3448, 0.777, 0.9824]], "relaxed_in": "r²SCAN+rVV10", "starting_structure": "a measured one from the Crystallography Open Database"}, "ground_state": {"method": "r²SCAN+rVV10", "program": "dft", "energy_above_hull_meV_per_atom": 158, "magnetic_order": "ferromagnetic", "kind_of_order_is_decided_in_this_method": false}, "notes_on_the_results": {"notes": ["Every transition is moved up by 1.57 eV, which makes the least direct gap 3.11 eV, as in HSE06. That is also its band gap, to within 0.02 eV.", "The transition across r²SCAN+rVV10's least direct gap, at the zone-boundary point k = (0.5, 0, 0.5), is weak: its Kane energy 2|p|²/m is 0.02 eV, as a mean over polarisations. The first transition at that point whose mean Kane energy is 1 eV or more lies 0.94 eV higher.", "Direct absorption that is under 1 per μm, but can still matter in a thick piece, begins at the least direct gap of 3.11 eV.", "Some polarisation reaches 1 per μm at 3.14 eV, but from 3.21 to 3.68 eV none does, and only at 4.32 eV do they all. The first polarisation lies at 18° from c and the last at 45° from c, 44° apart. In between, the strongest absorption falls back to 0.00 per μm, at 3.50 eV.", "Up to 10 eV, the mean ε₂, smoothed by 0.1 eV, has 5 peaks, of which the lowest in energy and the most prominent are 2.8 at 4.2 eV, 2.2 at 4.8 eV, 2.0 at 7.3 eV and 2.0 at 8.5 eV.", "Sunlight (AM1.5G) offers 1.4 mA/cm² above the band gap of 3.09 eV, of which a film 500 nm thick on a mirror, with no reflection at its front, absorbs 0.3. With only the radiative loss of a perfect absorber with that gap, a film's efficiency would be 0.7%. That is as uncertain as the absorption near the edge.", "The shift exceeds the gap that it corrects, so the strength of the absorption near the edge is uncertain. Where that absorption is strong, the index is uncertain too, even at long wavelengths. In a magnet one shift for all transitions is crude, and those within an ion's own shell, which colour many such crystals, are missing. Local fields would lower the index and the absorption most for light polarised perpendicular to its chains.", "A weaker band lies below the main absorption, and the onset at 1 per μm may be either's.", "The remaining notes are on the crystal's structure and ground state.", "Its volume ends 7% smaller than in the measured structure from which it began. The calculation leaves out thermal and zero-point expansion.", "The magnetic order is undecided, since the lowest states are too close to rank with confidence."]}, "run_times": {"this_property": ["HSE06 single point with band energies (57 atoms, 20 k-points, bands at 7 k-points, spin-polarised): 97 s on 32 vCPUs (Intel Xeon).", "r²SCAN+rVV10 single point with independent-particle optics (57 atoms, 96 k-points, 227 bands, k·p interpolation between the k-points, spin-polarised): 4.5 min on 16 vCPUs (Intel Xeon).", "r²SCAN+rVV10 single point with independent-particle optics (57 atoms, 96 k-points, 1 k-point for the optics, 72 empty bands, spin-polarised): 3.7 min on 16 vCPUs (Intel Xeon).", "Together these used 3.1 vCPU-hours."]}}